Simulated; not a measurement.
{"film": "amorphous In–Ga oxide (In:Ga = 1:5)", "defect": "one added H", "method": "Plane-wave PAW DFT in VASP 6.6.1, with the potentials In_d, Ga_d_GW, Zn, O and H, at 450 eV, in a periodic amorphous cell of about 72 metal atoms, made self-consistent at the one k-point (¼, ¼, ¼). Each run begins with a rough one in PBEsol, which in a charged cell gives a BRMIX warning, as it starts from neutral atoms. Every run is a single point at a structure that r²SCAN relaxed in our DFT code, in a cell that a learned potential had quenched. A defect's structure is a minimum from a search about one site. It needn't be the lowest there, nor its charge the stable one. The cell has one defect for about 100 O, and a uniform background cancels any charge. Its O are matched to the perfect film's by the least movement, which also names any vacant site, and a distance from the defect is from the nearest of that site and its H. r²SCAN and LAK are meta-GGAs, and HSE06 is a screened hybrid. A quadrupole coupling, as NMR sees it, is C_Q = eQV_zz/h, where V_zz is the largest principal value in size of the electric field gradient at the nucleus, with the atoms at rest and no spin. η is that tensor's asymmetry, from 0 to 1, and near 1 the sign of C_Q means little. Q is 2.85783 for ²H, −25.58 for ¹⁷O, 772 for ¹¹⁵In, 107 for ⁷¹Ga and 122 for ⁶⁷Zn, in mb (Pyykkö, Mol. Phys. 116, 1328, 2018), the last good to 8%. The cores are frozen, so their polarisation is left out. The atoms described are any H, any hydroxyl's O, the nearest metal to any H on metal and, where electrons are trapped, the nearby metal or pair of metals whose spheres gain most s electrons in r²SCAN. Beside an H, those must also match the metals that hold the electrons in our DFT code. If that leaves no O or no metal, the most changed one is added, which is that within 4 Å whose 1s level the defect moves most, up or down. In, Ga and Zn count as bonded to O within 2.65, 2.35 and 2.5 Å, and to H within 2.45, 2.2 and 2.25, and H to O within 1.3.", "film's_making": "The film is modelled by 8 cubic, periodic and stoichiometric cells of 180 atoms, with no surface and no hydrogen of their own. A learned potential cooled each from a melt, at 10 K/ps from 1,900 to 700 K, at no pressure. r²SCAN relaxed the cells to zero pressure, though a cube keeps a shear stress of about 1 GPa, and aged them: it put a vacancy (neutral, and +2) or a proton at each O, or a hydride beside each metal atom, relaxed, undid that and relaxed again, and kept any form that was over 0.04 eV lower with no O–O or metal–metal bond. A wider search can still find lower ones. A sputtered or ALD film isn't made so, and its structure may differ.", "known_errors": "Against PySCF's r²SCAN with all electrons in 11 small molecules, the gradients at In, Ga and Zn were on average 10 to 12% too small with the usual potentials, and 2 to 4% with semicore ones, which free the next s and p shells. With either they were about 4% too small at O, and 3% too large at H. In four cells of amorphous InGaZnO₄, semicore potentials raised In's by 10%, Ga's by 9% and Zn's by 4%. No value here is corrected for that. In five defects' cells with the usual potentials, a cutoff of 600 eV or four k-points moved an element's in r²SCAN by under 1% on average. No larger cell was tried, and no second code has repeated a film.", "lab_check": "Against seven measured couplings of Zn, Ga and O in crystalline oxides and hydroxides, r²SCAN's median miss was 20%, which misses our bar of 15%, LAK's 20% and HSE06's 18%. r²SCAN's were 20 to 26% too small at three Ga, 43% at the one Zn, and up to 17% too large at three O. With semicore potentials, which we tried afterwards, its median miss was 18%. We found none at In or H, or in a film.", "series": "Quadrupole couplings: added H atoms in amorphous In–Ga oxide (In:Ga = 1:5)", "cell": {"name": "cell 5, site 119", "atoms_with_no_defect": "In12 Ga60 O108", "side_Å": 12.96, "film's_density_g/cm³": 5.5}, "charge": "+1", "hydrogen_is": "a hydroxyl", "atoms_within_4_Å_of_the_defect_or_described_below,_by_their_numbers_in_this_cell,_xyz_in_Å": "H 180: 0.00 0.00 0.00; O 131: 0.04 -0.76 -0.63; O 114: -0.64 1.36 0.95; Ga 51: -1.57 -1.89 -0.27; O 82: 2.10 0.14 1.49; Ga 70: 0.74 1.36 2.09; O 123: -2.39 -0.75 1.03; In 9: -0.72 0.08 -2.66; Ga 12: -0.87 2.60 -0.37; In 8: 1.86 -1.53 -1.65; O 160: -0.48 2.07 -2.16; O 173: -2.24 -1.03 -1.77; O 101: -0.11 0.11 3.28; O 178: -2.61 1.90 -0.81; Ga 61: -1.78 -0.73 2.83; O 94: 2.19 -2.66 0.04; O 81: 1.19 -0.31 -3.22; O 174: 0.85 3.36 0.11; Ga 55: -3.41 0.62 0.18; O 119: -0.75 -3.37 0.46; O 158: 3.32 0.05 -1.24; Ga 56: 3.63 0.61 0.49; Ga 46: 2.21 -1.29 2.70; Ga 69: 0.93 -3.51 1.13; O 113: 0.97 -2.68 2.80", "nuclei": [{"nucleus": "²H of atom 180", "is": "a hydroxyl's H", "neighbours_(and_how_many_O_each_metal_has)": "nearest O at 0.991 and 1.78 Å; its O has Ga at 2.00 Å (5 O), In at 2.22 Å (6 O), In at 2.32 Å (5 O)", "C_Q_MHz": {"r²SCAN": 0.218, "LAK": 0.217, "HSE06": 0.219}, "η": {"r²SCAN": 0.05, "LAK": 0.05, "HSE06": 0.05}}, {"nucleus": "¹⁷O of atom 131", "is": "a hydroxyl's O", "neighbours_(and_how_many_O_each_metal_has)": "Ga at 2.00 Å (5 O), In at 2.22 Å (6 O), In at 2.32 Å (5 O); H at 0.991 Å", "from_the_defect_Å": 0.99, "in_the_perfect_film": "Ga at 1.84 Å (4 O), In at 2.10 Å (6 O), In at 2.17 Å (5 O)", "moved_from_there_Å": 0.18, "in_the_perfect_film_in_r²SCAN": {"C_Q_MHz": -3.16, "η": 0.75}, "C_Q_MHz": {"r²SCAN": -5.0, "LAK": -5.24, "HSE06": -5.01}, "η": {"r²SCAN": 0.8, "LAK": 0.73, "HSE06": 0.81}}, {"nucleus": "¹¹⁵In of atom 9", "is": "the most changed metal within 4 Å", "neighbours": "O at 2.03, 2.07, 2.08, 2.14 and 2.32 Å; nearest metal Ga at 2.99 Å", "from_the_defect_Å": 2.76, "in_the_perfect_film": "O at 2.04, 2.08, 2.11, 2.17 and 2.19 Å; nearest metal Ga at 3.00 Å", "moved_from_there_Å": 0.14, "in_the_perfect_film_in_r²SCAN": {"C_Q_MHz": -170, "η": 0.67}, "C_Q_MHz": {"r²SCAN": 267, "LAK": 264, "HSE06": 279}, "η": {"r²SCAN": 0.89, "LAK": 0.89, "HSE06": 0.9}}], "other_atoms_within_4_Å": {"columns": "the atom (and its neighbours), its distance from the defect in Å, C_Q in MHz in the perfect film in r²SCAN, the same here in r²SCAN, LAK and HSE06, and η here in r²SCAN", "rows": ["O 114 (Ga2) 1.78 4.77 -4.59 -4.27 -4.81 0.24", "Ga 51 (5 O, was 4 O) 2.47 20.1 -24.1 -24.3 -25.1 0.19", "O 82 (Ga3) 2.58 6.78 6.04 5.70 6.22 0.18", "Ga 70 (4 O) 2.60 -27.1 -28.3 -28.5 -29.6 0.31", "O 123 (Ga3) 2.71 5.26 5.59 5.30 5.78 0.32", "Ga 12 (5 O) 2.77 17.1 14.0 13.9 14.4 0.61", "In 8 (6 O) 2.92 243 -262 -261 -274 0.66", "O 160 (InGa2) 3.03 5.36 5.44 5.02 5.69 0.17", "O 173 (InGa2) 3.04 4.13 4.42 4.18 4.58 0.74", "O 101 (Ga3) 3.29 5.03 5.48 5.14 5.67 0.53", "O 178 (Ga3) 3.33 5.65 5.63 5.28 5.81 0.74", "Ga 61 (4 O) 3.42 -10.2 -11.8 -11.7 -12.2 0.68", "O 94 (InGa2) 3.44 4.66 4.60 4.31 4.80 0.42", "O 81 (In2Ga) 3.44 5.22 5.68 5.22 5.96 0.46", "O 174 (Ga3) 3.46 4.18 4.14 3.90 4.28 0.89", "Ga 55 (4 O) 3.47 -10.1 -10.7 -10.7 -11.1 0.40", "O 119 (InGa2) 3.48 5.08 4.85 4.50 5.06 0.81", "O 158 (InGa2) 3.55 5.78 5.70 5.25 5.96 0.49", "Ga 56 (4 O) 3.71 6.6 7.9 7.8 8.0 0.59", "Ga 46 (4 O) 3.71 -11.0 -9.7 -9.5 -9.9 0.82", "Ga 69 (4 O) 3.81 -16.2 16.0 -16.0 -16.4 1.00", "O 113 (Ga3) 3.99 6.64 6.64 6.26 6.83 0.24"]}, "run_times": ["r²SCAN ground state, with core levels and field gradients, in VASP, 2 runs (180 to 181 atoms): 728 to 736 s each on 16 vCPUs (AMD EPYC, Intel Xeon).", "LAK ground state, with core levels and field gradients, in VASP (181 atoms): 684 s on 16 vCPUs (Intel Xeon).", "HSE06 ground state, with core levels and field gradients, in VASP (181 atoms): 5,120 s on 16 vCPUs (AMD EPYC)."]}